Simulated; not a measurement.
{"material": "amorphous SiO₂/largely crystalline HfO₂ with an oxide layer of Tc", "family": "dipole layers between amorphous silica and largely crystalline hafnia", "design": {"dopant": "Tc", "codopant": null, "share": 50}, "added_cations_1e14_per_cm2": {"Tc": 7.26}, "method": "Learned potentials made this structure. NEP89 quenched the two films, and PET-MAD relaxed them, and then, with every mass set to 25 u, melted the middle of the stack at 5000 K, held it at 3200 K for 4.5 ps, cooled it to 1400 K in 9 ps and then to 100 K, and relaxed it. r²SCAN at 500 eV (PAW, Γ point, dipole correction) then relaxed it for up to 12 steps, towards 0.12 eV/Å. Atoms tagged 0 stayed where the potentials put them, and those tagged 2 moved as one body. The undoped stacks' and crystalline oxides' values were calculated beforehand in the DFT code, with the same PAW files. A threshold shift is the vacuum step of a blank, which is the same stack with a layer of HfO₂, less this stack's. In trials with Tc alone, no chain of bonds joined the silica to the hafnia in 8 of 11 cells. The shift of such a cell is that of two separate faces with the oxide between them, and not of a bonded gate stack.", "check_against_measurements": "This method missed its check: for six elements, differences between mean shifts were 0.32 V off, where 0.25 was allowed and predicting no change gives 0.44. That supports a large change's direction, and not its size. The other quantities are unchecked. No measured shift was compared for Tc.", "limits": "There is no silicon channel, gate metal or fixed charge, and the layer was put at the interface by hand. The potentials have no explicit long-range electrostatics. PET-MAD's energies favour large dipoles more than r²SCAN's do, so it probably exaggerates differences between layers. The slab's free faces can set its gap. The melt's height is fixed by an assumed volume for each oxide, which the added thickness mostly repeats.", "note": "This is one small glass. Its step scatters from glass to glass by 0.6 to 1.2 V, depending on the layer, so only the mean of many is a prediction. A state's shares are as the DFT code divides it among the atoms, and another division would give other shares.", "zero_of_the_shifts": "The blank only adds HfO₂ to HfO₂, which should shift nothing, yet its vacuum step lies 0.26 ± 0.05 V from that of the stack with no layer, for an unknown cause. So the zero of these shifts is unsure by about that much, and those from the blank were mostly more negative than the measured ones.", "left_out_of_the_mean_because": "the gap was under 0.2 eV", "r2SCAN": {"vacuum_step_hafnia_less_silica_eV": -2.869, "slab_gap_eV": 0.053, "highest_filled_state_shares": {"O": 0.95, "Si": 0.04, "Hf": 0.0, "Tc": 0.01}, "lowest_empty_state_shares": {"O": 0.46, "Si": 0.0, "Hf": 0.04, "Tc": 0.51}, "threshold_shift_V": 2.095, "largest_force_left_eV_per_angstrom": 0.597, "dopants": {"Tc": {"effective_coordination_number": 3.97, "oxygen_bond_angstrom": 1.728, "share_of_its_oxygens_on_Si": 0.06, "share_of_its_oxygens_on_Hf": 0.42}}, "Si_O_Si_bridges": 47, "oxygens_on_one_Si": 3, "O_O_bonds": 0}, "structure_from_the_learned_potentials": {"cell_angstrom": [10.5, 10.5, 33.0], "elements": "O O O O O O Si O O O O Si O Si O O O O O O Si Si O O O Si O O Si Si O O Si O O O Si Si O O O Si O Si O Si O O O O O Si Si Si O O Si Si O Si O Si O Si O O O Si O O O Si O O O Hf O O O Hf Hf Hf O O O Hf Hf O O O O O O O O O O O Hf O O Hf O Hf O Hf O O Hf Hf O O Hf O O Hf Hf Hf O O O O O Hf Hf Hf O O O O O O Hf O O O Hf Hf O O Hf Hf O O O O Tc O O O O O Tc Tc O O O O O O Tc O O O Tc O Tc O O O O Tc Tc O O O O O O O", "tags": "100011010110110101000100011010111101001101001011100110001101101100100010121122221211212212122221111112212112212121122112222121111212211211122212111111111111111111111111111111111111", "positions_angstrom": [[0.093, 5.08, 13.166], [0.661, 9.747, 8.46], [6.392, 0.08, 6.196], [7.056, 6.276, 8.085], [9.227, 1.56, 12.201], [6.583, 4.41, 9.944], [3.548, 4.322, 8.707], [10.396, 9.925, 12.166], [1.014, 5.761, 5.837], [1.877, 8.979, 10.767], [7.149, 5.746, 14.944], [2.032, 4.522, 6.136], [4.304, 6.864, 11.773], [6.603, 9.327, 10.229], [0.21, 8.219, 6.342], [8.627, 2.09, 9.726], [8.786, 9.761, 7.185], [3.59, 5.379, 9.888], [6.623, 9.384, 8.61], [3.448, 2.837, 9.354], [7.683, 5.137, 9.016], [5.586, 7.828, 11.769], [4.848, 4.446, 7.738], [6.923, 8.059, 6.26], [3.56, 4.6, 5.484], [10.245, 6.247, 9.844], [4.924, 4.258, 11.931], [0.083, 6.417, 8.249], [1.601, 10.197, 9.733], [8.781, 2.547, 8.21], [6.312, 7.5, 13.194], [2.505, 4.925, 12.301], [0.58, 8.57, 11.68], [5.239, 9.349, 11.219], [0.452, 0.403, 6.082], [0.86, 2.81, 12.039], [10.4, 6.648, 6.639], [6.131, 1.59, 6.763], [0.657, 5.1, 10.542], [8.877, 7.018, 13.42], [1.228, 3.154, 5.687], [0.994, 4.387, 11.991], [7.602, 1.926, 7.322], [0.953, 1.858, 6.648], [10.238, 7.658, 10.623], [5.069, 4.354, 6.131], [8.732, 5.756, 10.039], [6.835, 7.742, 10.666], [6.872, 2.482, 11.665], [2.431, 1.623, 7.258], [10.278, 2.245, 7.702], [0.316, 1.155, 12.036], [8.056, 1.505, 11.124], [3.51, 1.493, 8.45], [5.62, 2.829, 5.811], [5.017, 1.381, 7.916], [7.422, 6.348, 13.426], [6.461, 4.033, 11.521], [8.871, 6.285, 6.152], [3.809, 5.348, 11.492], [0.917, 0.935, 10.502], [7.275, 6.494, 6.494], [7.325, 5.062, 12.443], [10.419, 6.581, 13.725], [2.263, 4.556, 7.748], [8.531, 4.134, 8.078], [7.536, 0.006, 10.796], [10.399, 9.663, 7.015], [6.222, 5.468, 5.739], [3.064, 0.186, 9.259], [0.916, 7.608, 12.954], [7.186, 9.444, 7.074], [7.767, 9.26, 23.368], [3.974, 10.173, 27.503], [7.397, 6.758, 23.928], [9.048, 7.807, 23.382], [9.21, 2.526, 25.502], [7.47, 7.732, 27.458], [7.476, 10.175, 27.506], [5.721, 3.774, 27.086], [5.737, 2.519, 23.336], [7.473, 1.115, 25.981], [3.988, 9.013, 23.583], [9.732, 9.288, 17.471], [3.972, 2.48, 27.453], [0.175, 7.462, 17.083], [3.976, 6.36, 25.98], [9.223, 10.496, 25.692], [4.291, 2.687, 16.589], [3.971, 4.923, 27.511], [0.365, 8.867, 22.76], [2.216, 2.52, 25.5], [0.476, 4.92, 27.516], [9.218, 7.774, 25.5], [5.725, 10.497, 25.688], [7.416, 1.58, 23.916], [0.318, 3.036, 21.002], [2.657, 1.741, 21.488], [2.31, 2.547, 23.406], [6.221, 4.375, 22.58], [0.578, 1.484, 23.795], [5.726, 9.025, 27.078], [5.719, 2.523, 25.498], [0.132, 5.281, 22.268], [7.471, 4.924, 27.515], [8.649, 5.834, 19.822], [4.094, 3.776, 23.619], [0.466, 2.478, 27.456], [9.22, 3.774, 27.09], [6.014, 8.33, 23.383], [5.725, 5.244, 25.696], [9.267, 4.063, 23.002], [7.473, 6.363, 25.986], [0.42, 6.598, 23.848], [3.777, 4.932, 21.148], [2.227, 9.022, 27.078], [0.477, 6.357, 25.983], [9.24, 2.181, 23.258], [2.466, 9.34, 21.659], [2.232, 7.769, 25.494], [7.466, 2.481, 27.458], [3.98, 7.73, 27.451], [9.224, 5.247, 25.703], [2.221, 7.915, 23.214], [3.973, 1.111, 25.978], [7.3, 2.162, 20.214], [1.314, 8.896, 19.422], [5.658, 1.796, 21.463], [9.184, 1.245, 16.242], [0.482, 7.728, 27.45], [3.722, 6.339, 23.765], [2.225, 5.242, 25.693], [9.224, 9.026, 27.083], [4.068, 1.234, 23.727], [1.661, 4.23, 22.889], [0.474, 10.169, 27.509], [4.077, 10.455, 22.051], [2.114, 5.906, 19.754], [9.007, 6.569, 21.737], [2.221, 10.494, 25.69], [0.472, 1.11, 25.983], [2.222, 3.773, 27.086], [9.273, 6.537, 18.075], [5.726, 7.772, 25.494], [5.456, 6.998, 17.186], [0.13, 6.686, 15.322], [1.886, 0.321, 15.069], [4.764, 4.006, 18.957], [5.66, 9.474, 21.723], [1.653, 6.617, 18.012], [1.649, 1.526, 16.212], [1.225, 9.337, 15.697], [7.64, 4.152, 15.706], [4.661, 5.292, 22.53], [7.076, 2.864, 14.797], [5.406, 9.185, 18.786], [3.319, 1.565, 18.993], [1.213, 0.902, 13.519], [8.562, 1.577, 21.52], [0.739, 1.665, 18.707], [8.606, 0.128, 17.346], [0.459, 0.555, 20.894], [3.948, 6.945, 19.542], [0.158, 5.402, 20.176], [1.522, 2.331, 20.018], [6.07, 1.614, 18.522], [5.424, 7.509, 18.777], [9.464, 8.826, 20.578], [9.31, 4.065, 15.798], [8.408, 0.878, 18.924], [6.856, 6.892, 19.608], [0.546, 9.37, 20.869], [4.588, 2.493, 18.223], [5.519, 6.783, 22.091], [7.156, 10.043, 16.758], [6.987, 4.057, 17.269], [2.153, 3.866, 19.395], [7.906, 4.008, 19.952], [1.815, 6.751, 21.59], [3.54, 0.129, 14.89]]}, "structure_after_r2SCAN": {"cell_angstrom": [10.5, 10.5, 33.0], "elements": "O O O O O O Si O O O O Si O Si O O O O O O Si Si O O O Si O O Si Si O O Si O O O Si Si O O O Si O Si O Si O O O O O Si Si Si O O Si Si O Si O Si O Si O O O Si O O O Si O O O Hf O O O Hf Hf Hf O O O Hf Hf O O O O O O O O O O O Hf O O Hf O Hf O Hf O O Hf Hf O O Hf O O Hf Hf Hf O O O O O Hf Hf Hf O O O O O O Hf O O O Hf Hf O O Hf Hf O O O O Tc O O O O O Tc Tc O O O O O O Tc O O O Tc O Tc O O O O Tc Tc O O O O O O O", "tags": "100011010110110101000100011010111101001101001011100110001101101100100010121122221211212212122221111112212112212121122112222121111212211211122212111111111111111111111111111111111111", "positions_angstrom": [[0.115, 5.061, 13.194], [0.661, 9.747, 8.46], [6.392, 0.08, 6.196], [7.056, 6.276, 8.085], [9.228, 1.509, 12.204], [6.585, 4.401, 9.941], [3.548, 4.322, 8.707], [10.461, 9.901, 12.2], [1.014, 5.761, 5.837], [1.913, 8.99, 10.753], [7.449, 5.826, 14.912], [2.032, 4.522, 6.136], [4.326, 6.829, 11.795], [6.606, 9.31, 10.22], [0.21, 8.219, 6.342], [8.635, 2.085, 9.734], [8.786, 9.761, 7.185], [3.584, 5.382, 9.892], [6.623, 9.384, 8.61], [3.448, 2.837, 9.354], [7.683, 5.137, 9.016], [5.596, 7.804, 11.758], [4.848, 4.446, 7.738], [6.923, 8.059, 6.26], [3.56, 4.6, 5.484], [10.25, 6.225, 9.832], [4.918, 4.22, 11.919], [0.083, 6.417, 8.249], [1.606, 10.196, 9.708], [8.781, 2.547, 8.21], [6.33, 7.484, 13.194], [2.506, 4.897, 12.299], [0.631, 8.55, 11.649], [5.236, 9.316, 11.208], [0.452, 0.403, 6.082], [0.857, 2.787, 12.067], [10.4, 6.648, 6.639], [6.131, 1.59, 6.763], [0.639, 5.067, 10.551], [8.931, 7.058, 13.172], [1.228, 3.154, 5.687], [0.996, 4.368, 11.992], [7.602, 1.926, 7.322], [0.953, 1.858, 6.648], [10.284, 7.641, 10.611], [5.069, 4.354, 6.131], [8.73, 5.763, 10.046], [6.856, 7.727, 10.67], [6.891, 2.469, 11.682], [2.431, 1.623, 7.258], [10.278, 2.245, 7.702], [0.316, 1.133, 12.02], [8.058, 1.488, 11.115], [3.51, 1.493, 8.45], [5.62, 2.829, 5.811], [5.017, 1.381, 7.916], [7.492, 6.369, 13.328], [6.455, 4.009, 11.504], [8.871, 6.285, 6.152], [3.814, 5.323, 11.489], [0.909, 0.928, 10.494], [7.275, 6.494, 6.494], [7.312, 5.036, 12.442], [10.426, 6.599, 13.641], [2.263, 4.556, 7.748], [8.531, 4.134, 8.078], [7.523, -0.006, 10.81], [10.399, 9.663, 7.015], [6.222, 5.468, 5.739], [3.064, 0.186, 9.259], [0.99, 7.592, 12.925], [7.186, 9.444, 7.074], [7.966, 9.99, 23.382], [4.227, 10.915, 27.498], [7.642, 7.482, 23.897], [9.254, 8.545, 23.366], [9.463, 3.269, 25.496], [7.723, 8.475, 27.452], [7.729, 10.918, 27.5], [5.974, 4.516, 27.08], [5.996, 3.229, 23.339], [7.726, 1.858, 25.975], [4.2, 9.758, 23.599], [9.708, 9.558, 17.643], [4.224, 3.222, 27.447], [0.181, 7.764, 16.88], [4.229, 7.103, 25.974], [9.476, 11.239, 25.686], [4.668, 2.764, 16.377], [4.224, 5.666, 27.506], [0.59, 9.628, 22.708], [2.469, 3.262, 25.495], [0.729, 5.662, 27.51], [9.471, 8.516, 25.494], [5.978, 11.24, 25.683], [7.688, 2.337, 23.906], [0.617, 3.521, 21.016], [2.951, 2.385, 21.467], [2.551, 3.215, 23.356], [6.535, 5.115, 22.673], [0.836, 2.173, 23.789], [5.979, 9.768, 27.072], [5.972, 3.266, 25.492], [0.421, 6.029, 22.294], [7.724, 5.667, 27.51], [8.846, 6.358, 19.867], [4.332, 4.51, 23.575], [0.719, 3.22, 27.45], [9.473, 4.517, 27.084], [6.222, 9.068, 23.379], [5.978, 5.987, 25.69], [9.511, 4.782, 22.897], [7.726, 7.106, 25.98], [0.66, 7.384, 23.85], [4.278, 5.542, 21.098], [2.48, 9.765, 27.073], [0.73, 7.1, 25.977], [9.519, 2.902, 23.237], [2.695, 9.965, 21.604], [2.485, 8.512, 25.488], [7.719, 3.224, 27.453], [4.233, 8.473, 27.446], [9.477, 5.99, 25.698], [2.49, 8.588, 23.197], [4.226, 1.854, 25.972], [7.631, 2.668, 20.211], [1.246, 8.803, 19.672], [6.008, 2.484, 21.513], [9.734, 1.375, 16.115], [0.734, 8.471, 27.444], [4.012, 7.072, 23.776], [2.478, 5.984, 25.687], [9.477, 9.769, 27.078], [4.331, 1.961, 23.733], [1.863, 4.9, 22.942], [0.727, 10.912, 27.503], [4.262, 11.157, 22.047], [2.199, 6.758, 19.641], [9.308, 7.371, 21.683], [2.474, 11.236, 25.684], [0.725, 1.852, 25.977], [2.475, 4.516, 27.08], [9.348, 6.901, 18.084], [5.979, 8.515, 25.488], [5.785, 7.677, 17.133], [-0.002, 6.771, 15.249], [1.956, 0.202, 14.982], [4.705, 4.663, 18.378], [5.861, 10.191, 21.712], [1.733, 7.068, 17.792], [2.175, 1.368, 16.171], [1.046, 9.372, 15.715], [7.869, 4.302, 15.817], [4.982, 5.999, 22.543], [7.471, 2.955, 14.912], [5.734, 9.785, 18.831], [3.482, 2.275, 18.882], [1.177, 0.939, 13.587], [8.943, 2.154, 21.532], [0.974, 2.753, 18.481], [8.886, 0.571, 17.308], [1.082, 1.033, 20.262], [4.126, 7.581, 19.372], [0.376, 6.002, 20.228], [1.815, 3.068, 19.899], [6.213, 2.205, 18.7], [5.682, 8.117, 18.734], [9.532, 9.918, 20.725], [9.495, 4.236, 16.226], [8.767, 1.574, 18.764], [7.022, 7.405, 19.624], [0.717, 9.979, 20.852], [4.825, 3.028, 18.016], [5.75, 7.525, 22.063], [7.352, 10.738, 16.719], [6.949, 4.295, 17.256], [2.459, 4.661, 19.577], [8.096, 4.541, 19.997], [2.177, 7.317, 21.678], [3.47, -0.368, 14.552]]}, "run_times": ["melt and quench of 2 cells with the learned potential PET-MAD, 64 runs (180 atoms): 2,883 to 8,793 s each on 4 vCPUs (AMD EPYC, Intel Xeon).", "r²SCAN relaxation, 114 runs (180 atoms): 167 to 1,161 s each on 16 vCPUs (AMD EPYC, Intel Xeon).", "HSE06 single point, 4 runs (180 atoms): 916 to 1,909 s each on 16 vCPUs (AMD EPYC, Intel Xeon).", "r²SCAN relaxation (180 atoms): 895 s on 16 vCPUs (AMD EPYC)."]}